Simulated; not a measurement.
{"formula": "Li4Mo5O17", "space_group": "P-1", "property": "relaxed structure and formation energy", "method": {"name": "r²SCAN", "program": "dft", "known_error": "On oxides and halides in our tests, it missed measured formation enthalpies by 0.07 eV per atom and volumes by 1% on average. Its competing phases and elements may have used any of our builds. Put on one zero, their energies agreed within 0.13 meV per atom in nine of ten, but about one magnetic run in fifty ended in another state."}, "notes": ["The hull is built from a list of measured and predicted phases of these elements, in the same method. Most of those were relaxed by a learned potential and then loosely by DFT, which in a few left the potential's cell as it was.", "In our tests the cohesive energies of 22 transition metals missed by 0.4 eV per atom on average, and a compound carries its elements' errors in proportion.", "A label such as Li1 counts that element's sites, in the structure's order.", "The formation energy is relative to bcc Li, bcc Mo and O₂ molecules.", "Our list of phases has no other structure of this formula, so none was compared.", "In a wide-gap oxide of Ti, V, Nb, Ta, Mo or W, the gap in r²SCAN is typically 0 to 15% below the measured edge of absorption, by our tests."], "values": {"formation_energy_eV_per_atom": -2.203, "energy_above_hull_meV_per_atom": 2, "cohesive_energy_eV_per_atom": 5.39, "band_gap_eV": 3.47, "gap_is_direct": true, "least_direct_gap_eV": 3.47, "density_g_per_cm3": 4.16, "volume_Å3_per_atom": 11.96, "magnetic_order": "none", "dimensions_of_bonding": 3, "is_polar": false, "nearest_neighbours_Å": {"Mo–O": 1.7, "Li–O": 1.95}, "neighbours": {"Li1": "6 O (4 at 1.99 to 2.04 and 2 at 2.71 to 2.72 Å) [LiO₆ octahedron, uneven bonds, angles 69 to 101°]", "Li2 and Li3": "4 O at 1.99 to 2.09 Å [LiO₄, with angles of 91 to 146°]", "Li4": "4 O (3 at 1.95 and 1 at 1.97 Å) [LiO₄ tetrahedron, angles 100 to 128°]", "Mo1 and Mo4": "6 O (3 at 1.72 to 1.81 and 3 at 2.07 to 2.33 Å) [MoO₆ octahedron, uneven bonds, angles 69 to 105°]", "Mo2 and Mo5": "6 O (5 at 1.70 to 2.12 and 1 at 2.45 to 2.48 Å) [MoO₆ octahedron, uneven bonds, angles 72 to 107°]", "Mo3": "6 O (4 at 1.70 to 1.90, 1 at 2.15 and 1 at 2.50 Å) [MoO₆ octahedron, uneven bonds, angles 73 to 107°]", "O1, O5 and O8": "1 Mo at 1.70 to 1.72 Å and 1 Li at 2.00 to 2.04 Å", "O2 and O9": "1 Mo at 1.71 to 1.73 Å and 2 Li (1 at 1.95 and 1 at 2.71 to 2.72 Å)", "O3 and O13": "1 Mo at 1.75 Å and 2 Li at 1.95 to 2.09 Å", "O4, O6, O10, O14 and O16": "2 Mo (1 at 1.75 to 1.81 and 1 at 2.25 to 2.50 Å) and 1 Li at 1.97 to 2.03 Å", "O7": "2 Mo at 1.86 and 2.07 Å and 1 Li at 1.99 Å", "O11 and O15": "3 Mo at 1.90 to 2.15 Å", "O12": "2 Mo at 1.83 and 2.15 Å and 1 Li at 2.05 Å", "O17": "3 Mo (1 at 1.89, 1 at 2.10 and 1 at 2.24 Å)"}, "shortest_distances_of_other_pairs_Å": {"Li–Mo": 3.16, "Mo–Mo": 3.22, "Li–Li": 3.27}, "lowest_mixture_of_other_formulas": [{"formula": "Li2MoO4", "space_group": "R-3", "share_of_atoms": 0.538, "formation_energy_eV_per_atom": -2.323, "structure_is_from": "the Materials Project"}, {"formula": "MoO3", "space_group": "P2_1/c", "share_of_atoms": 0.462, "formation_energy_eV_per_atom": -2.069, "structure_is_from": "the Materials Project"}], "energy_above_that_mixture_meV_per_atom": 2}, "structure": {"cell": {"a": 6.814, "b": 9.474, "c": 10.816, "alpha": 73.41, "beta": 88.6, "gamma": 68.86}, "sites": [["Li", "2i", 0.0252, 0.2274, 0.0475], ["Li", "2i", 0.1932, 0.5969, 0.3121], ["Li", "2i", 0.1996, 0.717, 0.5663], ["Li", "2i", 0.2526, 0.0548, 0.3575], ["Mo", "2i", 0.1491, 0.0591, 0.6638], ["Mo", "2i", 0.2569, 0.4593, 0.8519], ["Mo", "2i", 0.3593, 0.8804, 0.0255], ["Mo", "2i", 0.3878, 0.3053, 0.6093], ["Mo", "2i", 0.4764, 0.2917, 0.2035], ["O", "2i", 0.0425, 0.4139, 0.9029], ["O", "2i", 0.055, -0.0021, 0.2727], ["O", "2i", 0.0871, 0.1185, 0.4959], ["O", "2i", 0.099, 0.2455, 0.6928], ["O", "2i", 0.1368, 0.8402, 0.0619], ["O", "2i", 0.2086, 0.6496, 0.8656], ["O", "2i", 0.2322, 0.4991, 0.6735], ["O", "2i", 0.247, 0.4004, 0.4606], ["O", "2i", 0.2516, 0.2519, 0.2371], ["O", "2i", 0.3082, 0.0715, 0.0352], ["O", "2i", 0.3408, 0.918, 0.8429], ["O", "2i", 0.3418, 0.8282, 0.6508], ["O", "2i", 0.3679, 0.6745, 0.4149], ["O", "2i", 0.4173, 0.4865, 0.2079], ["O", "2i", 0.4462, 0.3367, 0.0119], ["O", "2i", 0.4557, 0.097, 0.6265], ["O", "2i", 0.458, 0.246, 0.8229]], "relaxed_in": "r²SCAN", "before_relaxation": {"source": "a calculated one from the Materials Project", "space_group": "P-1", "cell": {"a": 6.905, "b": 9.643, "c": 11.081, "alpha": 73.05, "beta": 88.54, "gamma": 69.64}, "sites": [["Li", "2i", 0.0316, 0.2151, 0.0656], ["Li", "2i", 0.1931, 0.5963, 0.3117], ["Li", "2i", 0.2002, 0.7164, 0.5654], ["Li", "2i", 0.2552, 0.0505, 0.3612], ["Mo", "2i", 0.1533, 0.0575, 0.6635], ["Mo", "2i", 0.2612, 0.4562, 0.8526], ["Mo", "2i", 0.362, 0.8786, 0.0237], ["Mo", "2i", 0.3836, 0.3068, 0.6115], ["Mo", "2i", 0.4795, 0.2896, 0.2031], ["O", "2i", 0.0457, 0.4108, 0.9042], ["O", "2i", 0.0503, 0.0033, 0.2711], ["O", "2i", 0.0849, 0.1186, 0.4971], ["O", "2i", 0.0977, 0.2449, 0.692], ["O", "2i", 0.1369, 0.8391, 0.0581], ["O", "2i", 0.2114, 0.6479, 0.8636], ["O", "2i", 0.2323, 0.4982, 0.6741], ["O", "2i", 0.2477, 0.4014, 0.4623], ["O", "2i", 0.2545, 0.2468, 0.2365], ["O", "2i", 0.3097, 0.0686, 0.0356], ["O", "2i", 0.3414, 0.9176, 0.8421], ["O", "2i", 0.3425, 0.8293, 0.6503], ["O", "2i", 0.3691, 0.6758, 0.4141], ["O", "2i", 0.4153, 0.4836, 0.2096], ["O", "2i", 0.4474, 0.3356, 0.0123], ["O", "2i", 0.4524, 0.0977, 0.6272], ["O", "2i", 0.4593, 0.2479, 0.8231]]}}, "notes_on_the_results": {"notes": ["DFT reaches this structure both by itself and after a learned potential has taken the relaxation's first steps. No distortion of lower symmetry was looked for, except any that an order of spins or orbitals brings, so the crystal may be unstable against one.", "Through its 4 to 6 O, each Li shares an edge with 0 to 1 Li, and corners with 0 to 2 Li (Li–O–Li 105 to 114°) and 5 to 8 Mo. Through its 6 O, each Mo shares edges with 2 to 3 Mo, and corners with 3 to 7 Li and 1 to 2 Mo (Mo–O–Mo 145 to 149°).", "The MoO₃ in the mixture lies 28 meV per atom below a measured form, which is in space group Pnma (COD 9014987).", "The relaxed crystal is itself among the listed phases, one from the Materials Project, and the Materials Project or the COD lists a sample in its space group.", "No moments survive from a start with parallel spins.", "The band gap is direct, at the zone-boundary point k = (0.5, 0.5, 0.5). Here k is in the reciprocal axes of the conventional cell."]}, "run_times": {"relaxation_and_ground_state": ["The learned potential PET-MAD, first guess at the structure, which DFT may not use (52 atoms): 20 s on 4 vCPUs (Intel Xeon).", "r²SCAN single point, 3 runs (52 atoms): from 15 s (72 k-points) to 20 s (16 k-points, spin-polarised) on 16 vCPUs (AMD EPYC), summing to 53 s.", "r²SCAN relaxation, 2 runs (52 atoms): 20 s (12 k-points, 10 steps) and 24 s (16 k-points, 8 steps) on 16 vCPUs (AMD EPYC).", "r²SCAN single point with band energies, 3 runs (52 atoms, 16 k-points): from 13 s (bands at 15 k-points) to 47 s (bands at 77 k-points) on 16 vCPUs (AMD EPYC), summing to 85 s.", "Together these used 50 vCPU-minutes."]}}